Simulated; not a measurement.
{"defect": "Al in place of Zr", "place": "0.7 Å into the amorphous ZrO₂ from interface 1, amorphous ZrO₂ under amorphous Al₂O₃", "stack": "amorphous ZrO₂ on amorphous Al₂O₃", "series": ["Al on the Zr site of amorphous ZrO₂ in a stack of amorphous ZrO₂ on amorphous Al₂O₃, by its depth at interface 1, amorphous ZrO₂ under amorphous Al₂O₃"], "model": "The clean cell has 250 atoms and is 11.0 × 11.0 Å in the plane. It repeats 12 Å of amorphous ZrO₂ and 11 Å of amorphous Al₂O₃, with no vacuum. The periodic stack has 12 Å of amorphous ZrO₂ and 11 Å of amorphous Al₂O₃, with two abrupt interfaces and no hydrogen. Both glasses were melted and quenched together, with walls to keep their cations from mixing, on the learned potential NEP89, and then annealed on the learned potential PET-MAD, while a restraint kept the layers from polarising along the normal. This one was chosen from 8 that r²SCAN relaxed, by their energies, gaps, built-in fields and odd coordinations. It was made with Hf, of which Zr then replaced all. r²SCAN aged it by keeping whichever of 294 local disturbances lowered it, and relaxed its atoms and its period at a fixed area. The glass rearranged a little on that replacement, with atoms moving by up to 1.3 Å. It is one model of many possible local structures.", "method": "Plane-wave PAW DFT in our DFT code, with waves that fade out about a cutoff of 510 eV and end at 561, the one k-point (¼, ¼, ¼) and 0.01 eV of Gaussian smearing. The meta-GGA r²SCAN and the screened hybrid HSE06 each relaxed all the atoms, at a fixed lattice. The learned potential PET-MAD, which knows no charge, relaxed 84 starts near this site and proposed 25 forms. Rough neutral single points, and then the relaxed states' orbitals, suggested which charges could be stable with the Fermi level between about -0.2 and 5.4 eV on HSE06's scale below. No charge past ±4 was tried, nor past ±2 in a cell that differs from the clean one only by an O atom or an added H. r²SCAN relaxed the likeliest forms, and some that were built by rule, with the charge +3, +2, +1, 0 or −1. In each charge that it held, it also relaxed any new form among the lowest two that another learned potential found from those forms and 32 or more distortions. That search had two rounds, whose starts and forms are counted together, repeats included. The second had more and other distortions, and handed up to twice as many forms to r²SCAN. HSE06 relaxed the lowest of them and further starts, with the charge +1, 0 or −1. Each charge's lowest state was then solved again, in every functional, with a free spin and a search for lower electronic states. A charge counts only if it stays at the defect. Its periodic images are removed by this study's own solution of Komsa and Pasquarello's model, with a Gaussian charge and a fitted dipole between layers of calculated permittivity, lined up at the far atoms. As a check, HSE06 relaxed each state again in a cell of twice the area, without that search. A layer's band edges are calculated apart, in the same functional on a k-mesh, and lined up by the potential at its inner atoms. They are the bulk material's, and lack a thin layer's confinement, though a monolayer's are those of the lone sheet. A crystal's have r²SCAN's shift from spin–orbit coupling, which nothing else has, and a glass's lie in the tails of its bands. No energy has vibrations or temperature.", "known_errors": "Against 10 measured levels of dangling bonds at Si and SiC under SiO₂, HSE06 was 0.58 eV off on average (28% of the gap). That failed our check, as it did no better between like cases than predicting no change. On Si its +1/0 levels were on average 0.31 eV too low (28%), and its 0/−1 levels 0.13 eV too high (12%). On SiC those of a C adatom over a second-layer C, which may not be the measured centre, were 2.01 eV too high (62%). Against 46 measured levels of main-group defects in bulk crystals, placed in the middle of such stacks' channels, HSE06 gave a value for 43, and was 0.13 eV off on average (7% of the gap). That missed our marks, but beat predicting no change between like cases. Against 24 measured levels of transition metals placed likewise, HSE06 was 0.18 eV off on average (13% of the gap). That passed our check. Against 9 measured levels in insulators, which are less surely assigned, HSE06 gave a value for 7, and was 0.54 eV off on average (8% of the insulator's calculated gap), mostly too low. That missed our marks, but beat predicting no change between like cases. Against 36 measured valence offsets at insulators, HSE06 was 0.73 eV off on average (36% of their size), mostly too low. That missed our marks, but beat predicting no change between like cases. HSE06's isotropic hyperfine couplings were a median of 22% from 9 measured ones. That missed our marks, but beat predicting no change between like cases. A 4×4 k-mesh moved r²SCAN's formation energies of seven defects by up to 0.03 eV (about 1%) in a stack on Si that is 12 Å wide, and a Si vacancy's by 0.18 eV (about 5%) in one of 11 Å. The search for forms had one round unless the method says two, and it can miss a lower one, above all in a glass. After one round, a harder search put some charge over 0.1 eV lower in r²SCAN in 18 of 70 random defects, by 0.55 eV on average (19% of those formation energies) and up to 1.3. After two, a third round did so in 8 of 50 others, by 0.47 eV on average (23% of those formation energies) and up to 1.0. A state with fewer than two unpaired electrons had our DFT code's light search for lower electronic states, and its standard one lowered none of 180 such states. In 139 defects, VASP's r²SCAN levels on the same structures differed by 0.02 eV on average (0.8% of the first layer's HSE06 gap).", "notes": ["In HSE06 these atoms have left their sites in the clean stack, by up to 1.8 Å: in charge +1 and −1, O117. The energies and levels of such a charge include that rearrangement.", "In HSE06's charge +1 the stack's own anions have bonded to each other (O110–O192), which takes two holes. A level that makes such a bond may be the stack's own, and the search reaches it beside only some defects.", "In HSE06's charge 0 the atoms that have moved or rebonded reach nearly or right across the cell, so that form may need its own periodic images. A cell of twice the area gave no check of it.", "In the cell of twice the area, the stack rearranged far from the defect in charge −1, so that gives no check."], "conventions": "Edges, levels and orbitals count from each functional's own valence edge of amorphous ZrO₂, where that layer comes nearest to the defect. A formation energy has the Fermi level there, and exchanges atoms with fcc Al and hcp Zr. A solid element has its r²SCAN structure, a dense k-mesh, and no spin unless it's Cr, Mn, Fe, Co or Ni. A hybrid's energy for a metal is a doubtful zero, as the program often warned there of an unstable state, and its search lowered Co and Ni by 0.1 to 0.3 eV an atom. Atoms keep their numbers in the clean stack. The near atoms' places count from the defect's centre, with z across the layers. Each is at its periodic image nearest that, so a bond may cross the cell's edge. An IAO charge is an atom's charge in our DFT code's intrinsic atomic orbitals. A distortion includes any shift of whole layers against each other, which so small a cell can exaggerate.", "the_site_in_the_clean_stack_in_HSE06": {"atoms": [{"atom": "Zr39", "bonds_angstrom": ["O 2.037", "O 2.076", "O 2.083", "O 2.102", "O 2.195", "O 2.257", "O 2.408"], "iao_charge": 1.63}]}, "band_edges_eV": {"HSE06": {"amorphous ZrO₂": {"valence": 0.0, "conduction": 5.06}, "amorphous Al₂O₃": {"valence": -0.05, "conduction": 5.39}}, "HISS": {"amorphous ZrO₂": {"valence": 0.0, "conduction": 5.85}, "amorphous Al₂O₃": {"valence": -0.12, "conduction": 6.39}}, "TASK": {"amorphous ZrO₂": {"valence": 0.0, "conduction": 4.67}, "amorphous Al₂O₃": {"valence": 0.02, "conduction": 6.14}}, "r²SCAN": {"amorphous ZrO₂": {"valence": 0.0, "conduction": 3.99}, "amorphous Al₂O₃": {"valence": 0.04, "conduction": 4.41}}}, "lowest held charges as the Fermi level rises through the gap of amorphous ZrO₂": {"HSE06": ["+1", "−1"], "HISS": ["+1", "−1"], "TASK": ["+1", "−1"], "r²SCAN": ["+1", "−1"]}, "charge_transition_levels": [{"charges": "+1/0", "eV": {"HSE06": 2.16, "TASK": 0.41, "r²SCAN": 1.0}, "against amorphous ZrO₂": {"in the gap": ["HSE06", "TASK", "r²SCAN"]}, "in_HSE06": {"both_charges_can_be_the_lowest": false, "note": "The two charges differ in their bonds, so the distortion and any relaxation energy include that rebonding, which may have a barrier.", "from the edges of amorphous ZrO₂, eV": {"over_valence": 2.16, "under_conduction": 2.91}, "from the edges of amorphous Al₂O₃, eV": {"over_valence": 2.2, "under_conduction": 3.23}}}, {"charges": "+1/−1", "eV": {"HSE06": 1.4, "HISS": 1.94, "TASK": 0.12, "r²SCAN": 0.49}, "against amorphous ZrO₂": {"in the gap": ["HSE06", "HISS", "TASK", "r²SCAN"]}, "in_HSE06": {"both_charges_can_be_the_lowest": true, "note": "The two charges differ in their bonds, so the distortion and any relaxation energy include that rebonding, which may have a barrier.", "from the edges of amorphous ZrO₂, eV": {"over_valence": 1.4, "under_conduction": 3.66}, "from the edges of amorphous Al₂O₃, eV": {"over_valence": 1.45, "under_conduction": 3.99}}}, {"charges": "0/−1", "eV": {"HSE06": 0.64, "TASK": -0.18, "r²SCAN": -0.01}, "against amorphous ZrO₂": {"in the gap": ["HSE06"], "under the valence edge": ["TASK", "r²SCAN"]}, "in_HSE06": {"both_charges_can_be_the_lowest": false, "note": "The two charges differ in their bonds, so the distortion and any relaxation energy include that rebonding, which may have a barrier.", "from the edges of amorphous ZrO₂, eV": {"over_valence": 0.64, "under_conduction": 4.42}, "from the edges of amorphous Al₂O₃, eV": {"over_valence": 0.69, "under_conduction": 4.75}}}], "U = E(q+1) + E(q−1) − 2E(q), in eV, by q": {"0": {"HSE06": -1.51, "TASK": -0.59, "r²SCAN": -1.01}}, "charge_states": [{"charge": "+1", "formation_energy_eV": {"HSE06": 1.62, "HISS": 1.28, "r²SCAN": 2.53}, "in_HSE06": {"net_spin_moment_mu_B": 0, "atoms": [{"atom": "Al251", "bonds_angstrom": {"O197": 1.776, "O74": 1.776, "O94": 1.827, "O110": 1.874, "O178": 2.066}, "iao_charge": 1.25}, {"atom": "Zr6", "bonds_angstrom": {"O90": 1.997, "O57": 2.086, "O213": 2.109, "O77": 2.131, "O194": 2.147, "O43": 2.338}, "iao_charge": 1.61, "iao_charge_in_the_clean_stack": 1.59}, {"atom": "O234", "bonds_angstrom": {"Zr21": 2.052, "Zr14": 2.113, "Zr19": 2.246}, "bond_angles_degrees": [97.1, 107.0, 131.8], "iao_charge": -0.8, "iao_charge_in_the_clean_stack": -0.82}, {"atom": "Zr7", "bonds_angstrom": {"O249": 2.042, "O84": 2.045, "O102": 2.052, "O207": 2.15, "O193": 2.152, "O109": 2.209}, "iao_charge": 1.56, "iao_charge_in_the_clean_stack": 1.57}, {"atom": "O52", "bonds_angstrom": {"Zr9": 2.061, "Zr5": 2.082, "Zr16": 2.383, "Zr36": 2.462}, "bond_angles_degrees": [92.7, 98.9, 103.5, 105.0, 121.6, 137.2], "iao_charge": -0.8, "iao_charge_in_the_clean_stack": -0.8}, {"atom": "Zr22", "bonds_angstrom": {"O41": 2.002, "O83": 2.026, "O64": 2.039, "O244": 2.077, "O82": 2.127, "O94": 2.275}, "iao_charge": 1.64, "iao_charge_in_the_clean_stack": 1.67}, {"atom": "O117", "bonds_angstrom": {"Al148": 1.742, "Al156": 1.916, "Zr27": 2.062}, "bond_angles_degrees": [93.5, 107.6, 148.8], "iao_charge": -0.88, "iao_charge_in_the_clean_stack": -0.8}, {"atom": "Zr27", "bonds_angstrom": {"O53": 1.974, "O215": 2.015, "O103": 2.055, "O117": 2.062, "O192": 2.269, "O93": 2.421, "O44": 2.596}, "iao_charge": 1.62, "iao_charge_in_the_clean_stack": 1.65}], "new_bonds_angstrom": {"Zr19–O234": 2.25, "Zr22–O83": 2.03, "Zr22–O94": 2.28, "Zr23–O110": 2.23, "Zr36–O52": 2.46, "O74–Al251": 1.78, "O94–Al251": 1.83, "O110–O192": 1.43, "O110–Al251": 1.87, "O117–Al156": 1.92, "O178–Al251": 2.07, "O197–Al251": 1.78}, "broken_bonds_angstrom": {"Zr6–O234": 3.06, "Zr7–O52": 3.55, "Zr22–O117": 4.94, "Zr27–O110": 3.26, "Zr36–O184": 3.08, "O110–Al148": 4.57, "O110–Al156": 3.92}, "largest_move_of_a_host_atom_angstrom": {"within 5 Å": 2.78, "beyond": 0.71}, "included_correction_for_periodic_images_eV": 0.05, "near_atoms_angstrom": {"Al251": [-0.13, -0.09, 0.45], "O110": [0.2, -0.44, -1.36], "O74": [0.17, 1.65, 0.61], "O197": [0.78, -1.53, 0.96], "O94": [-1.96, -0.23, 0.46], "O192": [0.86, 0.54, -2.17], "O178": [-0.44, -0.03, 2.49], "O83": [-1.66, 1.71, -1.46], "O117": [2.74, 0.86, 0.2], "Al156": [1.77, 2.38, 0.87], "Al132": [-2.1, 0.65, 2.19], "Al127": [1.09, -1.08, 2.72], "Zr13": [-0.49, 3.31, -0.8], "O85": [0.81, -3.08, -1.31], "O93": [2.86, -1.27, -1.61], "O44": [1.66, 3.09, -0.78], "Zr17": [2.31, -2.76, 0.1], "Zr22": [-3.39, 1.22, -0.54], "Zr27": [3.02, 1.14, -1.82], "Zr19": [-0.94, 1.11, -3.41], "Al148": [3.42, 0.48, 1.76], "O244": [-3.65, 1.43, 1.51], "O64": [-4.33, -0.58, -0.71], "O215": [2.44, 1.77, -3.64], "Zr9": [-2.48, -2.01, -3.82], "O41": [-4.1, 1.59, -2.38], "O103": [4.07, 2.87, -1.5], "O53": [4.68, 0.3, -2.49], "O82": [-4.29, 3.14, -0.42], "O234": [-2.22, 2.56, -4.55], "Zr16": [0.21, -0.97, -5.86], "Zr14": [-1.79, 4.48, -3.8], "O52": [-1.4, -2.68, -5.44], "O213": [-3.84, 4.49, -3.46], "Zr36": [0.33, -4.42, -5.22], "Zr21": [-1.95, 1.72, -6.41], "O84": [-1.4, -0.21, -6.95], "O77": [-5.42, 2.62, -4.26], "Zr5": [-2.8, -3.76, -6.54], "O194": [-2.77, 5.3, -5.62], "O249": [-4.05, -2.03, -6.86], "Zr6": [-4.63, 4.24, -5.4], "O43": [-3.31, 3.24, -7.05], "Zr7": [-2.91, -0.92, -8.13], "O90": [4.79, 5.37, -4.94], "O207": [-1.8, -2.76, -8.28], "O57": [5.06, 3.33, -6.74], "O102": [-3.21, 1.02, -8.74], "O109": [-1.71, -0.75, -9.98], "O193": [-3.95, -1.93, -9.72]}}, "change of HSE06's formation energy in a cell of twice the area, eV": 0.05, "higher_forms_without_the_electronic_search": {"r²SCAN": [{"eV_higher": 0.2, "net_spin_moment_mu_B": 0, "new_bonds_angstrom": {"Zr17–O110": 2.24, "Zr19–O234": 2.47, "Zr22–O83": 2.08, "Zr22–O94": 2.31, "Zr36–O52": 2.61, "O74–Al251": 1.76, "O83–Al251": 2.0, "O94–Al251": 1.86, "O107–Al148": 2.14, "O110–O197": 1.48, "O110–Al251": 1.87, "O117–Al156": 1.9, "O192–Al251": 1.84}, "broken_bonds_angstrom": {"Zr6–O234": 2.94, "Zr7–O52": 3.43, "Zr22–O117": 4.98, "Zr27–O110": 3.68, "Zr36–O184": 3.03, "O110–Al148": 3.23, "O110–Al156": 3.59}}, {"eV_higher": 0.55, "net_spin_moment_mu_B": 0, "new_bonds_angstrom": {"Zr22–O83": 2.03, "Zr22–O94": 2.35, "O74–Al251": 1.77, "O94–Al251": 1.86, "O110–O117": 1.54, "Al130–O178": 2.12, "O192–Al251": 1.81, "O197–Al251": 1.78}, "broken_bonds_angstrom": {"Zr22–O117": 3.71}}, {"eV_higher": 0.77, "net_spin_moment_mu_B": 0, "new_bonds_angstrom": {"Zr17–O110": 2.25, "Zr19–O234": 2.62, "Zr22–O83": 2.03, "Zr22–O94": 2.35, "Zr36–O52": 2.37, "Zr40–O111": 2.33, "O74–Al251": 1.78, "O85–O197": 1.47, "O94–Al251": 1.87, "O107–Al148": 2.24, "O110–Al127": 1.81, "O110–Al251": 1.78, "O117–Al156": 1.93, "Al130–O178": 2.13, "O192–Al251": 1.83}, "broken_bonds_angstrom": {"Zr7–O52": 3.52, "Zr17–O85": 3.04, "Zr22–O117": 4.97, "Zr27–O110": 4.16, "Zr36–O184": 3.2, "Zr40–O50": 3.46, "Zr40–O226": 3.33, "O110–Al148": 3.23, "O110–Al156": 3.82, "Al127–O197": 3.97}}]}}, {"charge": "0", "formation_energy_eV": {"HSE06": 3.78, "r²SCAN": 3.53}, "in_HSE06": {"net_spin_moment_mu_B": 1, "atoms": [{"atom": "Al251", "bonds_angstrom": {"O197": 1.779, "O74": 1.788, "O192": 1.793, "O94": 1.89}, "bond_angles_degrees": [92.8, 100.8, 112.6, 113.4, 116.6, 118.5], "iao_charge": 1.23}, {"atom": "O117", "bonds_angstrom": {"Al148": 1.823, "Zr27": 2.247, "Zr12": 2.509}, "bond_angles_degrees": [86.5, 109.1, 136.5], "iao_charge": -0.57, "iao_charge_in_the_clean_stack": -0.8}, {"atom": "Zr22", "bonds_angstrom": {"O41": 2.003, "O83": 2.011, "O64": 2.027, "O244": 2.037, "O82": 2.155, "O94": 2.352}, "iao_charge": 1.63, "iao_charge_in_the_clean_stack": 1.67}, {"atom": "Zr27", "bonds_angstrom": {"O53": 2.021, "O215": 2.024, "O103": 2.045, "O110": 2.082, "O117": 2.247, "O93": 2.382, "O44": 2.628}, "iao_charge": 1.62, "iao_charge_in_the_clean_stack": 1.65}, {"atom": "O192", "bonds_angstrom": {"Al251": 1.793, "Zr19": 2.112, "Zr23": 2.38}, "bond_angles_degrees": [103.1, 123.1, 124.2], "iao_charge": -0.88, "iao_charge_in_the_clean_stack": -0.81}], "new_bonds_angstrom": {"Zr12–O117": 2.51, "Zr22–O83": 2.01, "Zr22–O94": 2.35, "O74–Al251": 1.79, "O94–Al251": 1.89, "Al130–O178": 2.12, "O192–Al251": 1.79, "O197–Al251": 1.78}, "broken_bonds_angstrom": {"Zr22–O117": 3.3, "Zr27–O192": 2.85}, "largest_move_of_a_host_atom_angstrom": {"within 5 Å": 1.25, "beyond": 0.36}, "hirshfeld_spins": {"O117": 0.67, "O110": 0.21}, "hyperfine_couplings_MHz": [{"atom": "O117", "isotope": "O-17", "isotropic": -40.2, "principal_values": [-268.5, 72.8, 75.1]}, {"atom": "O110", "isotope": "O-17", "isotropic": -37.8, "principal_values": [-119.0, 2.8, 2.8]}, {"atom": "Al148", "isotope": "Al-27", "isotropic": -41.7, "principal_values": [-44.3, -43.3, -37.5]}, {"atom": "O64", "isotope": "O-17", "isotropic": -17.2, "principal_values": [-32.2, -9.7, -9.6]}], "included_correction_for_periodic_images_eV": 0.0, "near_atoms_angstrom": {"Al251": [0.0, 0.0, 0.0], "O197": [0.73, -1.36, 0.88], "O74": [0.04, 1.62, 0.75], "O192": [0.43, 0.03, -1.74], "O94": [-1.83, -0.24, 0.42], "O110": [2.33, 0.74, 0.17], "O83": [-1.68, 1.74, -1.43], "Al156": [1.67, 2.32, 0.91], "Al132": [-2.0, 0.57, 2.18], "Al127": [1.09, -1.02, 2.66], "O178": [-0.61, -0.26, 2.99], "O85": [0.8, -2.99, -1.29], "Zr19": [-0.77, 0.95, -3.21], "O44": [1.56, 3.02, -0.75], "Zr13": [-0.54, 3.36, -0.79], "O93": [2.87, -1.26, -1.64], "Zr17": [2.31, -2.7, 0.16], "Zr22": [-3.4, 1.25, -0.5], "Zr27": [3.07, 1.11, -1.74], "Zr23": [1.4, -1.8, -2.91], "Al148": [3.6, 0.44, 1.47], "O244": [-3.59, 1.4, 1.52], "O64": [-4.24, -0.58, -0.73], "O215": [2.21, 1.59, -3.51], "O117": [4.45, 0.35, -0.14], "O41": [-4.19, 1.59, -2.31], "O103": [4.0, 2.91, -1.48], "O53": [4.62, 0.3, -2.75], "O82": [-4.32, 3.19, -0.4], "Zr12": [5.07, -1.46, -1.76]}}}, {"charge": "−1", "formation_energy_eV": {"HSE06": 4.42, "HISS": 5.17, "r²SCAN": 3.52}, "in_HSE06": {"net_spin_moment_mu_B": 0, "atoms": [{"atom": "Al251", "bonds_angstrom": {"O74": 1.782, "O197": 1.788, "O110": 1.823, "O94": 1.851}, "bond_angles_degrees": [96.9, 99.9, 108.8, 110.5, 111.5, 128.3], "iao_charge": 1.24}, {"atom": "Zr7", "bonds_angstrom": {"O84": 2.037, "O249": 2.041, "O102": 2.056, "O193": 2.178, "O207": 2.183, "O109": 2.269, "O114": 2.679}, "iao_charge": 1.57, "iao_charge_in_the_clean_stack": 1.57}, {"atom": "O52", "bonds_angstrom": {"Zr5": 2.042, "Zr9": 2.056, "Zr16": 2.237}, "bond_angles_degrees": [106.4, 107.4, 144.3], "iao_charge": -0.79, "iao_charge_in_the_clean_stack": -0.8}, {"atom": "Zr22", "bonds_angstrom": {"O41": 2.024, "O64": 2.026, "O83": 2.042, "O244": 2.091, "O82": 2.248, "O94": 2.298, "O192": 2.356}, "iao_charge": 1.63, "iao_charge_in_the_clean_stack": 1.67}, {"atom": "O117", "bonds_angstrom": {"Al148": 1.742, "Al156": 1.901, "Zr27": 2.041}, "bond_angles_degrees": [91.6, 106.1, 153.1], "iao_charge": -0.87, "iao_charge_in_the_clean_stack": -0.8}, {"atom": "Zr23", "bonds_angstrom": {"O59": 2.016, "O93": 2.039, "O47": 2.062, "O72": 2.069, "O85": 2.077, "O110": 2.479}, "iao_charge": 1.59, "iao_charge_in_the_clean_stack": 1.6}, {"atom": "O192", "bonds_angstrom": {"Zr24": 2.142, "Zr19": 2.227, "Zr9": 2.29, "Zr22": 2.356}, "bond_angles_degrees": [88.2, 91.2, 96.2, 97.5, 142.2, 159.8], "iao_charge": -0.82, "iao_charge_in_the_clean_stack": -0.81}, {"atom": "Zr27", "bonds_angstrom": {"O53": 1.972, "O215": 2.01, "O117": 2.041, "O103": 2.105, "O93": 2.385, "O44": 2.488, "O110": 2.509}, "iao_charge": 1.61, "iao_charge_in_the_clean_stack": 1.65}], "new_bonds_angstrom": {"Zr9–O192": 2.29, "Zr19–O110": 2.18, "Zr21–O250": 2.51, "Zr22–O83": 2.04, "Zr22–O94": 2.3, "Zr22–O192": 2.36, "Zr23–O110": 2.48, "Zr24–O192": 2.14, "O74–Al251": 1.78, "O94–Al251": 1.85, "O107–Al148": 2.19, "O110–Al251": 1.82, "O117–Al156": 1.9, "Al130–O178": 2.05, "O197–Al251": 1.79}, "broken_bonds_angstrom": {"Zr7–O52": 3.27, "Zr22–O117": 5.02, "Zr23–O192": 4.03, "Zr27–O192": 5.46, "O110–Al148": 4.51, "O110–Al156": 3.62}, "largest_move_of_a_host_atom_angstrom": {"within 5 Å": 3.09, "beyond": 0.59}, "included_correction_for_periodic_images_eV": 0.03, "near_atoms_angstrom": {"Al251": [-0.05, 0.04, 0.02], "O197": [0.75, -1.32, 0.86], "O110": [0.6, 0.15, -1.68], "O74": [0.2, 1.58, 0.89], "O94": [-1.8, -0.24, 0.56], "O83": [-1.57, 1.75, -1.24], "O117": [2.71, 0.84, 0.31], "O192": [-2.25, -0.59, -1.89], "Al127": [1.05, -1.09, 2.64], "Al132": [-2.03, 0.56, 2.21], "Al156": [1.77, 2.37, 0.94], "O178": [-0.6, -0.27, 3.05], "Zr19": [-0.96, 0.81, -3.04], "O85": [0.78, -2.97, -1.3], "O44": [1.6, 2.97, -0.75], "Zr13": [-0.49, 3.36, -0.76], "O93": [2.88, -1.29, -1.57], "Zr24": [-2.83, -2.07, -0.46], "Zr22": [-3.35, 1.02, -0.57], "Zr27": [2.93, 1.09, -1.7], "Zr17": [2.32, -2.7, 0.13], "Zr23": [1.44, -1.83, -2.91], "Al148": [3.31, 0.49, 1.91], "O72": [-0.38, -1.23, -3.69], "O244": [-3.58, 1.4, 1.47], "O215": [2.32, 1.6, -3.54], "O64": [-4.47, -0.67, -0.49], "Zr9": [-2.54, -1.92, -3.74], "O41": [-4.0, 1.55, -2.41], "O59": [1.96, -0.86, -4.6], "O103": [4.01, 2.88, -1.42], "O53": [4.65, 0.36, -2.32], "O82": [-4.24, 3.08, -0.43], "O47": [1.81, -3.6, -3.91], "Zr16": [0.08, -0.96, -5.78], "O52": [-1.6, -2.4, -5.5], "O84": [-1.35, -0.14, -7.06], "O114": [-3.96, 0.83, -6.33], "Zr5": [-2.82, -3.73, -6.46], "O249": [-4.11, -2.05, -6.88], "Zr7": [-2.93, -0.91, -8.09], "O207": [-1.81, -2.77, -8.29], "O102": [-3.35, 0.95, -8.87], "O109": [-1.72, -0.75, -10.0], "O193": [-3.98, -1.91, -9.72]}}, "higher_forms_without_the_electronic_search": {"r²SCAN": [{"eV_higher": 0.28, "net_spin_moment_mu_B": 0, "new_bonds_angstrom": {"Zr12–O117": 2.07, "Zr13–O245": 2.41, "Zr19–O215": 2.37, "Zr22–O83": 2.02, "Zr22–O88": 2.82, "Zr22–O94": 2.49, "Zr33–O53": 2.32, "O74–Al251": 1.75, "O94–Al251": 1.83, "O115–Al126": 2.19, "Al124–O245": 1.99, "Al130–O178": 1.94, "O192–Al251": 1.78, "O197–Al251": 1.76}, "broken_bonds_angstrom": {"Zr13–O74": 2.97, "Zr22–O117": 3.21, "Al130–O243": 2.81, "Al148–O208": 3.67, "Al159–O245": 3.08}}, {"eV_higher": 0.41, "net_spin_moment_mu_B": 0, "new_bonds_angstrom": {"Zr12–O117": 2.19, "Zr22–O83": 2.01, "Zr22–O94": 2.4, "O74–Al251": 1.82, "O94–Al251": 1.98, "O110–Al251": 2.06, "Al130–O178": 2.08, "O192–Al251": 1.8, "O197–Al251": 1.79}, "broken_bonds_angstrom": {"Zr22–O117": 3.23}}, {"eV_higher": 0.65, "net_spin_moment_mu_B": 0, "new_bonds_angstrom": {"Zr22–O83": 2.2, "Zr22–O94": 2.54, "O74–Al251": 1.78, "O94–Al251": 1.85, "Al130–O178": 2.06, "O192–Al251": 1.78, "O197–Al251": 1.76}, "broken_bonds_angstrom": {"Zr27–O192": 3.18, "O81–Al148": 2.91}}, {"eV_higher": 1.17, "net_spin_moment_mu_B": 0, "new_bonds_angstrom": {"Zr12–O117": 2.2, "Zr15–O245": 2.69, "Zr19–O215": 2.4, "Zr22–O83": 2.03, "Zr22–O88": 2.48, "Zr22–O94": 2.43, "Zr33–O53": 2.62, "O74–Al124": 1.93, "O94–Al251": 1.88, "O110–Al251": 1.88, "O178–Al251": 2.14, "O192–Al251": 1.85, "O197–Al251": 1.77}, "broken_bonds_angstrom": {"Zr22–O117": 3.58, "Al124–O176": 2.76}}]}}], "to_add_to_HSE06's_formation_energies_eV": {"with Zr from amorphous ZrO₂ that is in equilibrium with the element O": -10.32, "with Al from amorphous Al₂O₃ that is in equilibrium with the element O": 7.49}, "charges_tried_and_not_held": {"HISS": {"0": "the charge or a change of bonds went elsewhere in the stack"}, "r²SCAN": {"+3": "a hole lay in the stack's own filled states, wholly or in part", "+2": "the charge or a change of bonds went elsewhere in the stack"}}, "agreement_of_the_functionals": {"values_of_U_of_one_sign": "1 of 1", "formation_energies_of_one_sign": "3 of 3"}, "run_times": ["r²SCAN relaxation in our DFT code, 20 runs (250 atoms): 46 to 1,422 s each on 16 vCPUs (AMD EPYC, AMD EPYC 9755, Intel Xeon, Intel Xeon 6975P-C).", "search of the defect's forms with the learned potential PET-MAD, 2 runs (250 atoms): 382 to 560 s each on 16 vCPUs (AMD EPYC).", "r²SCAN single point with a search for lower states in our DFT code, 4 runs (250 atoms): 138 to 906 s each on 16 vCPUs (AMD EPYC, Intel Xeon).", "r²SCAN rough single points on the proposed forms in our DFT code, 7 runs (250 atoms): 35 to 314 s each on 16 vCPUs (AMD EPYC, Intel Xeon).", "relaxations with a learned potential, and not DFT, 6 runs (250 atoms): 9 to 14 s each on one shared H100.", "r²SCAN single point with a search for lower states in our DFT code (250 atoms): 18 s on one H100.", "HSE06 relaxation in our DFT code (250 atoms): 357 s on 16 vCPUs (AMD EPYC).", "HSE06 single point with a search for lower states in our DFT code (250 atoms): 613 s on 32 vCPUs (AMD EPYC).", "HSE06 relaxation in our DFT code, 8 runs (250 to 500 atoms): 17 to 110 s each on one H100.", "HSE06 single point with a search for lower states in our DFT code, 3 runs (250 atoms): 39 to 48 s each on one H100.", "HISS single point with a search for lower states in our DFT code, 3 runs (250 atoms): 58 to 67 s each on one H100.", "HISS single point with a search for lower states in our DFT code (250 atoms): 638 s on 32 vCPUs (AMD EPYC).", "TASK single point with a search for lower states in our DFT code, 3 runs (250 atoms): 14 to 24 s each on one H100.", "TASK single point with a search for lower states in our DFT code (250 atoms): 159 s on 16 vCPUs (AMD EPYC).", "r²SCAN relaxation in our DFT code (250 atoms): 12 s on one H100."]}